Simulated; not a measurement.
{"formula": "GdInO3", "space_group": "Pnma", "property": "refractive index and optical absorption", "method": {"name": "r²SCAN by independent particles, moved to HSE06's gap, without excitons, local fields, phonons or spin–orbit coupling", "program": "dft", "known_error": "We have no test on magnets, and in our tests on 54 other crystals with direct gaps over 1.2 eV, it missed the refractive index measured below the gap by 3% on average."}, "notes": ["In a magnet one shift for all transitions is crude, and those within an ion's own shell, which colour many such crystals, are missing. r²SCAN misplaces the f levels of Gd, so the transitions from or to them are unreliable.", "Spin–orbit coupling, which is left out, may change the gap and this spectrum.", "The remaining notes are on the crystal's structure and ground state.", "The gap in r²SCAN is typically 20 to 30% too narrow, by our tests.", "r²SCAN can choose the wrong magnetic order, or give one to a crystal that really has none."], "caution": "The crystal's structure or ground state is in some doubt; see the notes after the results.", "structure": {"cell": {"a": 5.863, "b": 8.125, "c": 5.542}, "sites": [["Gd", "4c", 0.0637, 0.25, 0.4786], ["In", "4a", 0, 0, 0], ["O", "4c", 0.4379, 0.25, 0.6361], ["O", "8d", 0.1919, 0.5704, 0.6879]], "relaxed_in": "r²SCAN", "starting_structure": "a guess, made by putting other elements into a known structure and scaling its cell"}, "values": {"refractive_index_at_long_wavelengths": 2.03, "electronic_permittivity": 4.14, "refractive_index_at_589_nm": 2.08, "refractive_index_at_589_nm_by_polarisation": {"along a": 2.09, "along b": 2.05, "along c": 2.09}, "birefringence_at_long_wavelengths": 0.041, "birefringence_at_589_nm": 0.042, "abbe_number": 36, "onset_of_direct_absorption_at_1_per_μm_eV": 4.67, "onset_above_band_gap_eV": 0.44, "onset_of_direct_absorption_at_10_per_μm_eV": 5.3, "direct_absorption_at_589_nm_per_μm": 0, "efficiency_of_an_ideal_solar_cell_0.5_μm_thick_by_direct_absorption_percent": 0.0}, "ground_state": {"method": "r²SCAN", "program": "dft", "energy_above_hull_meV_per_atom": 26, "magnetic_order": "antiferromagnetic", "kind_of_order_is_decided_in_this_method": false}, "notes_on_the_results": {"notes": ["Every transition is moved up by 0.85 eV, which makes the least direct gap 4.23 eV, as in HSE06. That is also its band gap.", "The transition across r²SCAN's least direct gap, at Γ, is forbidden or nearly so: its Kane energy 2|p|²/m is under 0.01 eV. The first transition at that point whose mean Kane energy is 1 eV or more lies 0.40 eV higher.", "Direct absorption that is under 1 per μm, but can still matter in a thick piece, begins at the least direct gap of 4.23 eV.", "Some polarisation reaches 1 per μm at 4.63 eV, and at 4.83 eV all of them do, a spread of 0.20 eV. By axis, it is first reached at 4.71 eV along a, 4.63 eV along b and 4.83 eV along c.", "Up to 11 eV, the mean ε₂, smoothed, has a peak of 6.4 at 7.7 eV.", "The onsets share the error of HSE06's gap. In our tests on crystals other than halides to which it gave 4 to 6 eV, HSE06 missed 14 measured band gaps by 0.4 eV on average, nearly always too narrow, and 28 edges of absorption by as much, either way.", "The remaining notes are on the crystal's structure and ground state.", "The crystal lies 26 meV per atom above another structure of this formula, a measured one (COD 7237332) in space group P6_3cm.", "The magnetic order is undecided, since the lowest states are too close to rank with confidence."]}, "run_times": {"this_property": ["HSE06 single point with band energies (20 atoms, 24 k-points, bands at 5 k-points, spin-polarised): 65 s on 16 vCPUs (AMD EPYC).", "r²SCAN single point with independent-particle optics, 2 runs (20 atoms, 150 k-points, spin-polarised): 88 s (1 k-point for the optics, 80 empty bands) and 12 min (106 empty bands) on 16 vCPUs (AMD EPYC).", "Together these used 4.0 vCPU-hours."]}}